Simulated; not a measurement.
{"formula": "YZrF7", "space_group": "P2_1", "property": "Pockels effect", "method": {"name": "r²SCAN perturbation theory for χ⁽²⁾, the Raman tensors, the Born charges and the vibrations at Γ, in a clamped cell at 0 K and at low optical frequency", "program": "The DFT code, with our own scripts for combining those by Veithen, Gonze and Ghosez's formula", "known_error": "In our tests on ten bulk crystals with gaps over 1.5 eV in r²SCAN, a main entry was typically 16% from the measured one and 0.6 to 1.3 times it, but three or four times off against films of AlN and GaN, and other entries were rougher."}, "notes": ["r is in Voigt's notation, with x along a, y along b and z normal to both. Symmetry gives the entries that aren't listed, and all change sign in the inverted crystal.", "Each largest value is over all polarisations of the light and directions of the field. The field's sense, which isn't given, is the one that makes r positive, and its parts' signs follow that.", "A field E changes the refractive index n by −n³rE/2.", "The electrons' and the ions' parts are given for the six largest entries only.", "The remaining notes are on the crystal's structure and ground state.", "The gap of a halide in r²SCAN is typically 25 to 35% too narrow, by our tests."], "caution": "Some of these results are doubtful; see the notes after them.", "structure": {"cell": {"a": 6.038, "b": 5.767, "c": 8.218, "beta": 103.09}, "sites": [["Y", "2a", 0.1521, 0, 0.1869], ["Zr", "2a", 0.316, 0.9925, 0.7258], ["F", "2a", 0.0378, 0.2933, 0.0179], ["F", "2a", 0.0686, 0.2314, 0.7087], ["F", "2a", 0.1004, 0.721, 0.7095], ["F", "2a", 0.2657, -0.0017, 0.4759], ["F", "2a", 0.3626, 0.9909, 0.9755], ["F", "2a", 0.4375, 0.2535, 0.265], ["F", "2a", 0.4311, 0.7294, 0.2541]], "relaxed_in": "r²SCAN", "starting_structure": "a calculated one from the Materials Project"}, "values": {"largest_r_pm_per_V": 0.6, "largest_n3r_pm_per_V": 2.0, "largest_n3r_over_the_permittivity_along_the_field_pm_per_V": 0.25, "of_the_largest_r": {"light_polarised": "along b", "field": "along b", "electrons_part_pm_per_V": 0.05, "ions_part_pm_per_V": 0.56, "clamped_permittivity_along_the_field": 8.11, "vibrations_that_give_most": [{"frequency_cm-1": 200, "part_pm_per_V": 0.18, "kinetic_energy": "75% on F and 23% on Y"}]}, "r_pm_per_V": {"r22": 0.6, "r12": -0.23, "r32": 0.22, "r43": 0.1, "r52": 0.09, "r41": -0.05, "r63": -0.03, "r61": 0.01}, "electrons_parts_pm_per_V": {"r22": 0.05, "r12": -0.02, "r32": 0.01, "r43": 0.01, "r52": 0.02, "r41": 0.02}, "ions_parts_pm_per_V": {"r22": 0.56, "r12": -0.22, "r32": 0.21, "r43": 0.09, "r52": 0.06, "r41": -0.07}, "refractive_indices_for_light_polarised": {"at θ = 77° from z and φ = 0° from x": 1.485, "along b": 1.492, "along c": 1.497}}, "ground_state": {"method": "r²SCAN", "program": "dft", "energy_above_hull_meV_per_atom": 19, "magnetic_order": "none"}, "notes_on_the_results": {"notes": ["The electrons' response keeps r²SCAN's own gap, which is about 6.9 eV on its k-mesh, though a mesh can miss the band edges. The cell is clamped, as above its acoustic resonances, so the part that a piezoelectric strain adds is left out.", "With the force constants stiffer by an assumed error of 0.06 eV/Å², the largest r would be about 0.56 pm/V. With them as much softer, it could change far more.", "The product n³r is largest for about the same light and field as r.", "The ratio of n³r to the clamped permittivity along the field is largest for about the same light and field as r.", "The remaining notes are on the crystal's structure and ground state.", "Another structure of this formula, one built by analogy in space group P2_1/c, lies 5 meV per atom below the crystal."]}, "run_times": {"this_property": ["r²SCAN DFPT Raman tensors and χ⁽²⁾ with their ground state (18 atoms, 18 k-points, 48-point k-mesh for the density and further k-points of its own for the field's response): 35 s on 16 vCPUs (AMD EPYC).", "r²SCAN DFPT Γ-point phonons, permittivity and Born charges with their ground state (18 atoms, 36 k-points, further k-points of its own for the field's response): 43 s on 16 vCPUs (AMD EPYC).", "Together these used 21 vCPU-minutes."]}}